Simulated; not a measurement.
{"fragment": "SiBrI", "formula": "SiBrI", "face": "Mo₃Si(110)", "about": "Part of a network of reactions for the thermal atomic layer deposition of Mo3Si on itself. The slab was cut from the crystal at rev-vdW-DF2's lattice (a = 4.891 Å), and is 6.7 Å thick, with its lowest 44% of atoms held and Si outermost. In rev-vdW-DF2 it had the lowest surface energy of 15 endings of 5 low-index faces that aren't polar, each in its smallest cell, at chemical potentials midway between those of the film's equilibria with its two neighbouring solids. In rev-vdW-DF2's tests of this slab with Cl, CO and an adatom, a finer k-mesh than the energies' moved an energy of adsorption by up to 0.008 eV (0.5%), a wider cell (where the site was the same) by 0.005 eV (0.3%), and more held layers by 0.05 eV (3.1%), where the percentages are of those energies' mean size.", "method": "Plane-wave PAW DFT. rev-vdW-DF2 made the structures and vibrations, from starts that learned potentials proposed, and r²SCAN+rVV10, optB88-vdW and RPBE are single points on those structures. optB88-vdW is close kin to rev-vdW-DF2, so their agreement shows little, and RPBE has no dispersion, so it binds large fragments too weakly. A star marks what is adsorbed. Each fragment is alone in its cell on a clean face, where a film that grows is crowded and rough. Energies are electronic, with no zero-point energy unless they say so. The slab is Mo48Si24, with its lowest 32 atoms held, in a cell of 1.35 nm² by 22.5 Å, with a dipole correction. Its k-mesh is 2×2 shifted for structures and 3×3 shifted for energies, which are extrapolated from a Gaussian smearing of 0.2 eV. Each energy had a search for lower electronic states. rev-vdW-DF2's also tested for a magnet, and the other methods have spin only where it found one. Free molecules and solids were relaxed in rev-vdW-DF2 too, in cells and meshes of their own, and each method has one cutoff for them and the slab. Atoms count as bonded within 1.22 times the sum of their covalent radii plus 0.1 Å, and hollows of different stacking aren't told apart. Wavenumbers are with the slab held still, so by the reduced mass the stretch of a bond to one of its atoms is too low, by up to about half where that atom is much the lighter.", "search": "The learned potential PET-MAD relaxed 112 starts, which were made by docking it at random sites. It then tried 64 changes to the lowest. Another learned potential relaxed 144 more starts. DFT relaxed 5 of the proposed structures.", "known_errors": ["Against 9 binding energies of H, O and small molecules on Ru, Rh and Ir, derived from measurements, the mean absolute error was 0.33 eV (29% of the mean size) in rev-vdW-DF2, 0.49 (43%) in r²SCAN+rVV10, 0.33 (29%) in optB88-vdW and 0.29 (25%) in RPBE. In rev-vdW-DF2, all of them were too strong. RPBE's error is mostly that of NH₃ and two alkanes, which it binds too weakly or not at all. In rev-vdW-DF2, 7 differences between them of over 0.2 eV (0.61 on average) were 25% off, and 100% had the right sign. So rev-vdW-DF2 missed our pass mark (0.2 eV and 25%, with differences under 50% off and 85% right in sign). Trends between faces are barely tested. No measured case had a halogen, a precursor or a large ligand, or was on Mo or a compound.", "A random 75 early fragments were searched again, about three times as hard and from another seed. In rev-vdW-DF2 that found a state over 0.1 eV lower (3% of a mean formation energy) in 6 of them, by at most 0.8 eV. The larger ones among them had had about 50 to 65 starts on PET-MAD, where later ones have 112."], "first_starts_that_became_something_else_on_PET-MAD": {"SiBr* + I*": 14, "Br* + I* + Si*": 7, "SiI* + Br*": 5}, "formation_energy_eV": {"reaction": "HBr(g) + SiH4(g) + HI(g) → SiBrI* + 3 H2(g)", "rev-vdW-DF2": -2.86, "r²SCAN+rVV10": -2.85, "optB88-vdW": -2.85, "RPBE": -1.94, "range": "0.92 eV, 35% of their mean size (0.01 eV without RPBE)", "signs": "agree"}, "in_rev-vdW-DF2": {"bonded": "Si to 1 Mo and 1 Si; I to 1 Mo", "bonds_to_the_slab_Å": {"Si2–Si(s)": [2.37], "Si2–Mo(s)": [2.46], "I3–Mo(s)": [2.95]}, "own_bonds_Å": {"Br1–Si2": 2.26, "Si2–I3": 2.64}, "bader_charge_e": -0.24, "bader_charges_e": {"Br1": -0.63, "Si2": 0.75, "I3": -0.36}, "work_function_eV": {"clean": 4.7, "with_it": 4.85}, "d_band_centre_of_the_bonded_atoms_when_clean_eV": -0.28, "largest_move_of_a_slab_atom_Å": 0.15, "wavenumbers_cm-1": "29 38 46 73 84 124 218 261 439", "poses_and_their_eV_above_it_on_the_structures_mesh": [["Si to 1 Mo and 1 Si; I to 1 Mo", 0.0], ["Br to 1 Mo; Si to 2 Mo and 2 Si; I to 1 Mo and 1 Si", 0.1], ["Si to 1 Mo and 1 Si; I to 1 Mo", 0.11], ["Br to 1 Mo; Si to 1 Mo and 1 Si", 0.11]], "structure_Å": "Br1 0.00 0.00 3.48; Si2 -1.01 0.92 1.68; I3 -3.47 1.45 2.46; Mo(s) -0.33 1.87 -0.49; Si(s) -1.92 -0.47 -0.02; Mo(s) -3.52 1.59 -0.49"}, "doubts": ["Some of these results are doubtful; see the notes after them."], "notes_on_the_results": {"doubts": ["In DFT 1 of its 5 starts didn't stay whole, and the lowest of those became SiBr* + I*, so this minimum may be a high and short-lived one, whose energy is no guide to how strongly the face binds it."]}, "run_times": ["a search for a fragment's poses with the learned potential PET-MAD (75 atoms): 332 s on 16 vCPUs (AMD EPYC).", "relaxations with a learned potential, and not DFT (75 atoms): 16 s on one shared H100.", "rev-vdW-DF2 relaxation of a slab, 6 runs (72 to 75 atoms): 31 to 310 s each on 16 vCPUs (AMD EPYC, Intel Xeon).", "rev-vdW-DF2 single point on a slab, with a search for lower electronic states, 3 runs (72 to 75 atoms): 19 to 259 s each on 16 vCPUs (AMD EPYC).", "r²SCAN+rVV10 single point on a slab, with a search for lower electronic states, 2 runs (72 to 75 atoms): 95 to 408 s each on 16 vCPUs (AMD EPYC, Intel Xeon).", "optB88-vdW single point on a slab, with a search for lower electronic states, 2 runs (72 to 75 atoms): 30 to 45 s each on 16 vCPUs (AMD EPYC).", "RPBE single point on a slab, with a search for lower electronic states, 2 runs (72 to 75 atoms): 39 to 76 s each on 16 vCPUs (AMD EPYC, Intel Xeon).", "rev-vdW-DF2 force constants of an adsorbate by finite differences in the DFT code (75 atoms): 193 s on 16 vCPUs (AMD EPYC)."]}